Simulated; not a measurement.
{"formula": "TlNpCl6", "space_group": "P-31c", "property": "relaxed structure and formation energy", "method": {"name": "r²SCAN+rVV10", "program": "dft", "known_error": "On compounds of Pa to Cm in our tests, with or without rVV10, it missed over 50 measured formation enthalpies by 0.07 to 0.08 eV per atom and 147 volumes by 2.2% on average."}, "notes": ["A learned potential took the relaxation's first steps, and DFT finished it. No distortion of lower symmetry was looked for, except any that an order of spins or orbitals brings, so the crystal may be unstable against one.", "The values with spin–orbit coupling rest on a further run, with no atom moved and the spins started along c. All the others leave it out. With Pa to Cm we haven't tested the coupling's effect on the formation energy against measurement, and it can differ much between functionals and between programs.", "The hull is built from a list of measured and predicted phases of these elements, in the same method. Most of those were relaxed by a learned potential and then loosely by DFT, which in a few left the potential's cell as it was.", "In our tests the cohesive energies of Th to Cm missed by up to 1 eV per atom.", "Without spin–orbit coupling, which lowers free atoms of Tl, Pb, Bi and Po, the cohesive energy is too high.", "The formation energy is relative to hcp Tl, α-Np and Cl₂ molecules.", "Our list of phases has no other structure of this formula, so none was compared.", "A partly filled 5f shell has several states in r²SCAN, and a calculation can end in one that is up to 0.1 eV per atom above the lowest, with another gap and another ranking of the magnetic orders.", "The moments on neptunium are the spins alone, without the orbital moment, which opposes the spin and is usually as large or larger. The real moments on neptunium, and their order, may be quite different, or they may vanish.", "Neptunium has no stable isotope, so this crystal is radioactive.", "Its two gaps alone don't show whether spin–orbit coupling has inverted the bands.", "With spin–orbit coupling a gap in r²SCAN+rVV10 is usually too narrow, unless the bands are inverted, so it needn't be nearer the real one than the gap without.", "r²SCAN+rVV10 can choose the wrong magnetic order, or give one to a crystal that really has none."], "caution": "Some of these results are doubtful; see the notes after them.", "structure": {"cell": {"a": 6.726, "c": 12.603}, "sites": [["Tl", "2c", "1/3", "2/3", 0.25], ["Np", "2b", 0, 0, 0], ["Cl", "12i", 0.0642, 0.332, 0.6161]], "relaxed_in": "r²SCAN+rVV10", "before_relaxation": {"source": "a calculated one from the Alexandria database", "space_group": "P-31c", "cell": {"a": 7.054, "c": 13.197}, "sites": [["Tl", "2c", "1/3", "2/3", 0.25], ["Np", "2b", 0, 0, 0], ["Cl", "12i", 0.037, 0.3095, 0.6106]]}}, "values": {"formation_energy_eV_per_atom": -1.712, "energy_above_hull_meV_per_atom": 57, "cohesive_energy_eV_per_atom": 3.6, "band_gap_eV": 0.75, "gap_is_direct": false, "least_direct_gap_eV": 0.88, "density_g_per_cm3": 4.4, "volume_Å3_per_atom": 30.87, "magnetic_order": "ferromagnetic", "kind_of_order_is_decided_in_this_method": false, "net_moment_μB_per_formula_unit": 2.0, "formation_energy_with_spin_orbit_eV_per_atom": -1.699, "band_gap_with_spin_orbit_eV": 0.45, "dimensions_of_bonding": 3, "is_polar": false, "nearest_neighbours_Å": {"Np–Cl": 2.52, "Tl–Cl": 3.17}, "neighbours": {"Tl": "6 Cl at 3.17 Å [TlCl₆ octahedron, angles 86 to 94°]", "Np": "6 Cl at 2.52 Å [NpCl₆ octahedron]", "Cl": "1 Np at 2.52 Å and 1 Tl at 3.17 Å"}, "lowest_mixture_of_other_formulas": [{"formula": "NpCl4", "space_group": "I4_1/a", "share_of_atoms": 0.469, "formation_energy_eV_per_atom": -2.186, "structure_is_by_analogy": true}, {"formula": "Tl2NpCl6", "space_group": "P2_1/c", "share_of_atoms": 0.281, "formation_energy_eV_per_atom": -1.813, "structure_is_from": "Alexandria"}, {"formula": "TlCl3", "space_group": "C2/m", "share_of_atoms": 0.25, "formation_energy_eV_per_atom": -0.939, "structure_is_from": "the Materials Project"}], "energy_above_that_mixture_meV_per_atom": 57}, "notes_on_the_results": {"notes": ["The lowest orders that were compared lie within 1 meV per magnetic atom of each other, so in this method the crystal would order only below about 10 K, if at all, unless other pairs of spins couple more strongly.", "Through its 6 Cl, Tl shares corners with 6 Np. Through its 6 Cl, Np shares corners with 6 Tl.", "The NpCl₄ in the mixture lies 5 meV per atom below a measured form, which is in space group I4_1/amd (COD 4031207).", "The magnetic order is undecided, since the lowest states are too close to rank with confidence.", "The gap depends on the order: in r²SCAN+rVV10 and on the same k-points, another state, with opposed spins and no net moment, has a gap that is 0.09 eV wider.", "The band gap is indirect, from Γ to a point near k = (0.62, −0.25, 0.47). Both edges of the gap belong to the majority spin. The least direct gap within one spin lies at Γ. r²SCAN puts the filled 5f levels of neptunium too high and the empty ones too low, so the real gap may be much wider than r²SCAN's, as it was by 1.5 to 2 eV in our tests of three dioxides. Here k is in the reciprocal axes of the conventional cell.", "A run with spin–orbit coupling can settle in several states, so it was started both afresh and from the saved density of a run without the coupling. The start from the density gives the values with the coupling, since it ended 180 meV per Np atom below the fresh start, which had a gap of 0.08 eV. These starts can't rule out a still lower state. Each run that read the density was on the DFT code, and its time includes a repeat of the run that saved it."]}, "run_times": {"relaxation_and_ground_state": ["The learned potential PET-OMat, first guess at the structure, which DFT may not use (16 atoms): 9 s on 4 vCPUs (Intel Xeon).", "r²SCAN+rVV10 single point, 2 runs (16 atoms): 45 s (48 k-points, light settings) and 2.8 min (32 k-points, spin-polarised) on 4 vCPUs (Intel Xeon).", "r²SCAN+rVV10 single point, 9 runs (spin-polarised): from 13 s (16 atoms, 48 k-points, light settings) to 93 s (32 atoms, 48 k-points, light settings) on 16 vCPUs, summing to 6.5 min.", "r²SCAN+rVV10 relaxation, 5 runs (spin-polarised): from 41 s (16 atoms, 108 k-points, 2 steps) to 3.0 min (32 atoms, 48 k-points, 2 steps) on 16 vCPUs, summing to 10 min.", "r²SCAN+rVV10 single point with band energies, 3 runs (16 atoms, spin-polarised): from 35 s (32 k-points, bands at 15 k-points) to 49 s (96 k-points, bands at 52 k-points) on 16 vCPUs, summing to 2.2 min.", "r²SCAN+rVV10+SOC single point with band energies, 4 runs (16 atoms, 32 k-points): from 5.3 min (bands at 15 k-points) to 25 min (with a search for the band edges over many further k-points) on 16 vCPUs, summing to 53 min.", "Together these used 19 vCPU-hours."]}}